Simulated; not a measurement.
{"formula": "Ca3BN3", "space_group": "P4/mmm", "property": "band gap", "method": {"name": "HSE06, without phonons or spin–orbit coupling, but for the values that name the coupling", "program": "dft", "known_error": "In our tests on 150 semiconductors to which it gave 1 to 4 eV, HSE06 missed the measured gap by 0.3 eV on average, and was up to about 1 eV too narrow in ionic ones."}, "structure": {"cell": {"a": 3.547, "c": 8.108}, "sites": [["Ca", "1a", 0, 0, 0], ["Ca", "2h", 0.5, 0.5, 0.2771], ["B", "1b", 0, 0, 0.5], ["N", "1c", 0.5, 0.5, 0], ["N", "2g", 0, 0, 0.334]], "relaxed_in": "r²SCAN", "starting_structure": "a measured one from the Crystallography Open Database"}, "values": {"band_gap_eV": 1.33, "gap_type": "indirect, but nearly direct", "valence_top_at": "Z", "conduction_bottom_at": "Γ", "least_direct_gap_eV": 1.34, "least_direct_gap_at": "Γ", "band_gap_with_spin_orbit_eV": 1.32}, "ground_state": {"method": "r²SCAN", "program": "dft", "energy_above_hull_meV_per_atom": 0, "band_gap_eV": 0.88, "magnetic_order": "none"}, "notes_on_the_results": {"notes": ["The gap with spin–orbit coupling is HSE06's, less the 0.01 eV that the coupling takes from the gap in r²SCAN on this structure."]}, "run_times": {"this_property": ["HSE06 single point (7 atoms, 144 k-points): 8 s on 16 vCPUs (AMD EPYC).", "r²SCAN+SOC single point with band energies (7 atoms, 144 k-points, with a search for the band edges): 21 s on 16 vCPUs (AMD EPYC).", "Together these used 7.7 vCPU-minutes.", "Of these, the runs added for a study of the band edges with spin–orbit coupling used 5.6 vCPU-minutes."]}}